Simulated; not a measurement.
{"formula": "ZnGa2SeS3", "space_group": "P1", "property": "surface energy and band edges", "of": {"face": "(1 0 -1)", "terminations": ["S, with Zn at 0.58 Å beneath it as cut", "S, with Ga at 0.57 Å, S at 1.13 Å and Ga at 1.77 Å beneath it as cut"]}, "method": {"name": "r²SCAN on a slab", "program": "dft"}, "notes": ["The cut breaks 3.1 Ga–S (2.29 Å) and 3.1 Zn–S (2.35 Å) bonds per nm², for the two new faces together.", "The slab's two sides differ, so its energy and stress are their means, and any pair of numbers is in the order of the terminations.", "The slab is bare and stoichiometric. A learned potential (PET-OMat) chose its cut.", "The remaining notes are on the crystal's structure and ground state.", "The gap in r²SCAN is typically 20 to 30% too narrow, by our tests."], "caution": "Some of these results are doubtful; see the notes after them.", "structure": {"cell": {"a": 5.367, "b": 5.395, "c": 6.439, "alpha": 113.85, "beta": 113.92, "gamma": 90.7}, "sites": [["Zn", "1a", 0, 0, 0], ["Ga", "1a", 0.5099, 0.4934, 0.0032], ["Ga", "1a", 0.7643, 0.2554, 0.5097], ["Se", "1a", 0.3805, 0.8648, 0.2775], ["S", "1a", 0.1361, 0.1239, 0.7465], ["S", "1a", 0.6237, 0.6164, 0.7463], ["S", "1a", 0.8846, 0.3821, 0.2589]], "relaxed_in": "r²SCAN", "starting_structure": "a calculated one from the Open Quantum Materials Database", "slab": {"atoms": 35, "thickness_A": 23.8, "surface_cell": {"a": 5.4, "b": 6.5, "gamma": 114.2}}}, "values": {"mean_surface_energy_J_per_m2": null, "ionisation_energy_eV": null, "electron_affinity_eV": null}, "ground_state": {"method": "r²SCAN", "program": "dft", "energy_above_hull_meV_per_atom": 4, "magnetic_order": "none"}, "notes_on_the_results": {"notes": ["As cut, the slab has an electric field inside, from a polar cut or from charge that passes between its sides, and it wasn't relaxed. Another termination of this face needn't have one. Such a field tilts a slab's levels, and makes its energy depend on its thickness. So its figures are unreliable, and none is given as a value."], "on_the_method": {"known_error": "None applies, since it gives no value."}}, "run_times": {"this_property": ["The learned potential PET-OMat, first guess at the structure, which DFT may not use (7 atoms): 8 s on 4 vCPUs (AMD EPYC).", "The learned potential PET-OMat, screening and relaxations of candidate slabs, 6 runs (at most 128 atoms): from 44 s (1 face) to 3.7 min (14 faces) on 16 vCPUs (AMD EPYC), summing to 8.1 min.", "r²SCAN single point, 20 runs: from 19 s (42 atoms, 8 k-points, cell with vacuum) to 2.3 min (42 atoms, 81 k-points, cell with vacuum) on 16 vCPUs (AMD EPYC), summing to 18 min.", "r²SCAN single point, 7 runs: from 10 s (7 atoms, 96 k-points) to 27 s (42 atoms, 3 k-points, cell with vacuum) on 4 vCPUs (AMD EPYC), summing to 96 s.", "r²SCAN relaxation in a fixed cell, 2 runs (6 k-points, cell with vacuum, 7 steps): 35 s (42 atoms) and 58 s (63 atoms) on 16 vCPUs (AMD EPYC).", "r²SCAN single point with band energies (63 atoms, 8 k-points, bands at 22 k-points, cell with vacuum): 2.0 min on 16 vCPUs (AMD EPYC).", "r²SCAN single point with band energies, 2 runs (7 atoms, bands at 1 k-point): 8 s (72 k-points) and 8 s (4×4×4 k-mesh) on 4 vCPUs (AMD EPYC).", "HSE06 single point, 2 runs: 13 s (7 atoms, 72 k-points) and 78 s (42 atoms, 3 k-points, cell with vacuum) on 16 vCPUs (AMD EPYC).", "Together these used 8.6 vCPU-hours.", "These runs were for 7 cuts of its faces together."]}}